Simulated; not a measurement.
{"formula": "LaV4Fe8", "space_group": "I4/mmm", "property": "electric field gradients and quadrupole couplings", "method": {"name": "r²SCAN", "program": "dft", "known_error": "In our tests on 74 crystals, none a known magnet or with a U, 83 quadrupole couplings lay typically 10% from the measured ones, but small ones can be far off, and in four salts with nearly degenerate d orbitals Fe's Mössbauer splittings were mostly 1.6 to 3 times too large."}, "notes": ["The gradients are for atoms at rest. Vzz is the tensor's principal value of largest size. A coupling is the size of eQVzz/h, for the isotope's tabulated quadrupole moment Q (Stone, IAEA, INDC(NDS)-0833, 2021). A site's number counts its element's sites in the structure's order.", "The gradients are those of the magnetic state, whose order, uneven filling of the orbitals or slight distortion can give a site a gradient or an asymmetry that the structure's symmetry forbids. Where it makes a site's atoms differ, the largest is given. An NQR line leaves out the hyperfine field of that order, which would split it.", "The remaining notes are on the crystal's structure and ground state.", "r²SCAN puts the magnetic metals Cr, Fe and Co too low in energy beside many of their compounds, so one that has been made can seem unstable, most of all where that element is among its competing phases.", "r²SCAN can give a metal moments that are too large, or that the real one lacks, and can choose the wrong order."], "caution": "Some of these results are doubtful; see the notes after them.", "values": {"sites": {"La": {"Vzz_1e21_V_per_m2": 3.42, "asymmetry": 0.0, "isotope": "139La", "quadrupole_coupling_size_MHz": 17.0, "highest_NQR_line_MHz": 3.65}, "V": {"Vzz_1e21_V_per_m2": 3.37, "asymmetry": 0.34, "Vzz_axis": "at right angles to c (towards a neighbouring V)", "isotope": "51V", "quadrupole_coupling_size_MHz": 4.24, "highest_NQR_line_MHz": 0.898}, "Fe1": {"Vzz_1e21_V_per_m2": -5.44, "asymmetry": 0.46}, "Fe2": {"Vzz_1e21_V_per_m2": -6.82, "asymmetry": 0.19}}}, "structure": {"cell": {"a": 8.757, "c": 4.751}, "sites": [["La", "2a", 0, 0, 0], ["V", "8i", 0.36, 0, 0], ["Fe", "8f", 0.25, 0.25, 0.25], ["Fe", "8j", 0.267, 0.5, 0]], "relaxed_in": "r²SCAN", "starting_structure": "a guess, made by putting other elements into another crystal's structure, and relaxing or resizing it with learned potentials"}, "ground_state": {"method": "r²SCAN", "program": "dft", "energy_above_hull_meV_per_atom": 133, "magnetic_order": "ferrimagnetic"}, "notes_on_the_results": {"notes": ["By Löwdin's projections, V's d orbitals hold 3.92 electrons, and dxy + dx²−y² − (dxz + dyz)/2 − dz² is −0.06, with z along the axis of Vzz. These counts move charge from anions to cations, so they compare only between sites with like neighbours, and to about 0.03 electron. A positive imbalance makes Vzz more positive, but uneven p orbitals, which aren't counted, often outweigh it.", "At La, Fe1 and Fe2, a coarser mesh of k-points may change the gradient by up to a quarter, or by 0.04 × 10²¹ V/m² where it is small."]}, "run_times": {"this_property": ["r²SCAN single point with electric field gradients, 2 runs (13 atoms, spin-polarised): 34 s (648 k-points) and 44 s (1,215 k-points) on 16 vCPUs (AMD EPYC).", "r²SCAN single point (13 atoms, 648 k-points, spin-polarised): 39 s on 16 vCPUs (AMD EPYC).", "Together these used 31 vCPU-minutes."]}}